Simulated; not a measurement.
{"formula": "C13H9Cu2N3O4", "space_group": "Pc", "property": "spin–orbit splittings at the band edges", "method": {"name": "r²SCAN with spin–orbit coupling", "program": "dft", "known_error": "In our tests on 11 semiconductors with no atom heavier than tellurium, r²SCAN's split-off energies were typically 5% under the measured ones (in Carrier and Wei, arXiv:cond-mat/0403409), while its gaps are usually too narrow, and its spin splittings have had only one test against measurement (Sakano et al., arXiv:1205.3005)."}, "notes": ["The bands, and so the gap, were made self-consistent with spin–orbit coupling, with no atom moved.", "Coordinates of k are in the reciprocal axes of the conventional cell.", "The remaining notes are on the crystal's structure and ground state.", "r²SCAN binds monovalent Cu in oxides too weakly against divalent Cu and the metal, by about 0.1 eV for each Cu atom in our test against measurement. So it makes Cu₂O unstable against CuO and Cu, though the real one is stable.", "r²SCAN+rVV10 puts Cu's and Ag's filled d levels too high, so such a compound's gap is typically 0.6 to 1.1 eV too narrow, and can close."], "caution": "The crystal's structure or ground state is in some doubt; see the notes after the results.", "structure": {"cell": {"a": 10.385, "b": 5.202, "c": 12.101, "beta": 106.74}, "sites": [["Cu", "2a", 0, 0.0662, 0], ["Cu", "2a", 0.3122, 0.4244, 0.1914], ["C", "2a", 0.124, 0.1694, 0.5699], ["C", "2a", 0.3196, 0.1082, 0.3823], ["C", "2a", 0.3657, 0.0842, 0.9626], ["C", "2a", 0.4682, 0.2455, 0.9514], ["C", "2a", 0.4687, 0.0103, 0.7817], ["C", "2a", 0.5184, 0.2098, 0.8575], ["C", "2a", 0.5243, 0.4473, 0.0399], ["C", "2a", 0.7934, 0.0609, 0.1426], ["C", "2a", 0.8044, 0.2894, 0.3273], ["C", "2a", 0.8532, 0.2605, 0.2323], ["C", "2a", 0.8531, 0.4871, 0.4044], ["C", "2a", 0.9544, 0.4262, 0.222], ["C", "2a", 0.9992, 0.3824, 0.8034], ["O", "2a", 0.4914, 0.4599, 0.13], ["O", "2a", 0.6103, 0.4009, 0.5141], ["O", "2a", 0.7059, 0.0847, 0.6645], ["O", "2a", 0.8281, 0.0532, 0.0517], ["N", "2a", 0.2012, 0.3283, 0.6143], ["N", "2a", 0.3717, 0.1486, 0.2938], ["N", "2a", 0.9476, 0.6522, 0.3925], ["H", "2a", 0.0771, 0.2495, 0.797], ["H", "2a", 0.2401, 0.2368, 0.3888], ["H", "2a", 0.3215, 0.1063, 0.033], ["H", "2a", 0.5086, 0.0261, 0.2099], ["H", "2a", 0.5966, 0.3314, 0.8436], ["H", "2a", 0.6526, 0.2585, 0.5821], ["H", "2a", 0.7276, 0.1631, 0.3406], ["H", "2a", 0.8141, 0.4813, 0.977], ["H", "2a", 0.9983, 0.4103, 0.1512]], "relaxed_in": "r²SCAN+rVV10", "starting_structure": "a measured one from the Crystallography Open Database"}, "values": {"r²SCAN_gap_without_the_coupling_eV": 1.62, "r²SCAN_gap_with_the_coupling_eV": 1.61, "valence_top_at": "near k = (0, 0.08, 0)", "conduction_bottom_at": "zone-boundary point k = (0.5, 0, 0)", "valence_spin_splitting_meV": 5, "valence_spin_splitting_coefficient_α_eV_Å": "under 0.05", "conduction_spin_splitting_meV": 0, "conduction_spin_splitting_coefficient_α_eV_Å": "under 0.05"}, "ground_state": {"method": "r²SCAN+rVV10", "program": "dft", "energy_above_hull_meV_per_atom": 237, "magnetic_order": "none"}, "notes_on_the_results": {"notes": ["Without the coupling, neither edge is a threefold level that lies clear of the other bands, so no split-off energy is given.", "Spins at the valence edge: the band's two branches lie 5.2 meV apart. The edge lies 0.101 Å⁻¹ from Γ, where time reversal makes them meet, and 1.4 meV higher than the band there. Near Γ they have no splitting that is linear in k, or one with a coefficient under 0.05 eV Å. The fit gives about 0.027, which is too small to be resolved here.", "Spins at the conduction edge: the band's two branches lie within 1 meV of each other. Near the zone-boundary point k = (0.5, 0, 0) they have no splitting that is linear in k, or one with a coefficient under 0.05 eV Å. The fit gives about 0.008, which is too small to be resolved here.", "The remaining notes are on the crystal's structure and ground state.", "Its volume ends 5% smaller than in the measured structure from which it began.", "The crystal's strongest bonds, judged by their lengths, formed layers before its relaxation, and now form a three-dimensional network."]}, "run_times": {"this_property": ["r²SCAN single point, 2 runs (62 atoms): 14 s (18 k-points) and 28 s (60 k-points) on 16 vCPUs (AMD EPYC).", "r²SCAN single point with band energies, 2 runs (62 atoms, 18 k-points): 26 s (bands at 21 k-points) and 48 s (bands at 62 k-points) on 16 vCPUs (AMD EPYC).", "r²SCAN+SOC single point with band energies (62 atoms, 18 k-points, with a search for the band edges over many further k-points): 3.2 min on 16 vCPUs (AMD EPYC).", "Together these used 82 vCPU-minutes."]}}